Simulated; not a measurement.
{"formula": "Hf3TaSb", "space_group": "C2/m", "property": "relaxed structure and formation energy", "method": {"name": "r²SCAN", "program": "dft", "known_error": "On compounds other than oxides and halides in our tests, it missed measured formation enthalpies by 0.06 eV per atom and volumes by 1.6% on average. Its competing phases and elements may have used any of our builds. Put on one zero, their energies agreed within 0.13 meV per atom in nine of ten, but about one magnetic run in fifty ended in another state."}, "notes": ["A learned potential took the relaxation's first steps, and DFT finished it. No distortion of lower symmetry was looked for, except any that an order of spins or orbitals brings, so the crystal may be unstable against one.", "The values with spin–orbit coupling rest on a further run, with no atom moved. All the others leave it out.", "The hull is built from a list of measured and predicted phases of these elements, in the same method. Most of those were relaxed by a learned potential and then loosely by DFT, which in a few left the potential's cell as it was.", "In our tests the cohesive energies of 22 transition metals missed by 0.4 eV per atom on average, and a compound carries its elements' errors in proportion.", "The states at the Fermi level are averaged over about 0.1 eV.", "A label such as Hf1 counts that element's sites, in the structure's order.", "The formation energy is relative to hcp Hf, bcc Ta and rhombohedral Sb.", "Our list of phases has no other structure of this formula, so none was compared."], "structure": {"cell": {"a": 16.222, "b": 3.62, "c": 7.323, "beta": 103.32}, "sites": [["Hf", "4i", 0.0989, 0, 0.0423], ["Hf", "4i", 0.0998, 0, 0.5581], ["Hf", "4i", 0.2959, 0, 0.6604], ["Ta", "4i", 0.3002, 0, 0.1368], ["Sb", "4i", 0.4966, 0, 0.7477]], "relaxed_in": "r²SCAN", "before_relaxation": {"source": "a calculated one from the Alexandria database", "space_group": "C2/m", "cell": {"a": 16.299, "b": 3.626, "c": 7.339, "beta": 103.22}, "sites": [["Hf", "4i", 0.0992, 0, 0.042], ["Hf", "4i", 0.1003, 0, 0.5586], ["Hf", "4i", 0.2964, 0, 0.6598], ["Ta", "4i", 0.3001, 0, 0.1374], ["Sb", "4i", 0.4962, 0, 0.7474]]}}, "values": {"formation_energy_eV_per_atom": -0.251, "energy_above_hull_meV_per_atom": 102, "cohesive_energy_eV_per_atom": 6.17, "band_gap_eV": 0.0, "states_at_fermi_level_per_eV_per_atom": 0.76, "unenhanced_sommerfeld_coefficient_mJ_per_K2_per_mol_of_atoms": 1.8, "density_g_per_cm3": 13.3, "volume_Å3_per_atom": 20.92, "magnetic_order": "none", "formation_energy_with_spin_orbit_eV_per_atom": -0.253, "band_gap_with_spin_orbit_eV": 0.0, "states_at_fermi_level_with_spin_orbit_per_eV_per_atom": 0.74, "dimensions_of_bonding": 3, "is_polar": false, "nearest_neighbours_Å": {"Ta–Ta": 2.91, "Hf–Ta": 2.94, "Hf–Sb": 3.01}, "neighbours": {"Hf1": "3 Ta (2 at 2.94 and 1 at 3.18 Å), 4 Sb (2 at 3.01 and 2 at 3.02 Å) and 7 Hf (3 at 3.04 to 3.12 and 4 at 3.55 to 3.77 Å)", "Hf2": "4 Sb (2 at 3.01 and 2 at 3.02 Å), 2 Ta at 3.04 Å and 8 Hf (4 at 3.09 to 3.15 and 4 at 3.55 to 3.77 Å)", "Hf3": "3 Ta (2 at 3.00 and 1 at 3.47 Å), 9 Hf (7 at 3.04 to 3.15 and 2 at 3.62 Å) and 1 Sb at 3.17 Å", "Ta": "4 Ta (2 at 2.91 and 2 at 3.62 Å), 8 Hf at 2.94 to 3.47 Å and 1 Sb at 3.21 Å", "Sb": "9 Hf (4 at 3.01, 4 at 3.02 and 1 at 3.17 Å) and 1 Ta at 3.21 Å"}, "shortest_distances_of_other_pairs_Å": {"Sb–Sb": 3.62}, "lowest_mixture_of_other_formulas": [{"formula": "Hf3Sb", "space_group": "I-4", "share_of_atoms": 0.8, "formation_energy_eV_per_atom": -0.439, "structure_is_from": "the Materials Project"}, {"formula": "Ta", "space_group": "P-42_1m", "share_of_atoms": 0.2, "formation_energy_eV_per_atom": -0.01, "lies_below_the_elements_reference": true, "structure_is_from": "the Materials Project"}], "energy_above_that_mixture_meV_per_atom": 102}, "notes_on_the_results": {"notes": ["No lower state came from starting with parallel or opposed spins."]}, "run_times": {"relaxation_and_ground_state": ["The learned potential PET-MAD, first guess at the structure, which DFT may not use (10 atoms): 13 s on 4 vCPUs (AMD EPYC).", "r²SCAN single point, 3 runs (10 atoms): from 22 s (160 k-points, light settings) to 34 s (60 k-points, spin-polarised) on 4 vCPUs (Intel Xeon), summing to 84 s.", "r²SCAN single point, 9 runs: from 12 s (10 atoms, 160 k-points, spin-polarised, light settings) to 70 s (20 atoms, 96 k-points, spin-polarised, light settings) on 16 vCPUs, summing to 4.1 min.", "r²SCAN relaxation (10 atoms, 200 k-points, 7 steps): 28 s on 16 vCPUs (Intel Xeon).", "r²SCAN single point with band energies (10 atoms, 240 k-points, bands at 282 k-points): 49 s on 16 vCPUs (Intel Xeon).", "r²SCAN single point with density of states (10 atoms, 96 k-points, 768-point k-mesh for the density of states): 31 s on 16 vCPUs (Intel Xeon).", "r²SCAN+SOC single point with density of states (10 atoms, 96 k-points, 768-point k-mesh for the density of states): 1.9 min on 16 vCPUs (Intel Xeon).", "Together these used 2.2 vCPU-hours."]}}